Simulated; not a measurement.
{"formula": "LiBaGdS3", "space_group": "Cmcm", "property": "refractive index and optical absorption", "method": {"name": "r²SCAN by independent particles, moved to HSE06's gap, without excitons, local fields, phonons or spin–orbit coupling", "program": "dft", "known_error": "We have no test on magnets, and in our tests on 54 other crystals with direct gaps over 1.2 eV, it missed the refractive index measured below the gap by 3% on average."}, "notes": ["In a magnet one shift for all transitions is crude, and those within an ion's own shell, which colour many such crystals, are missing. r²SCAN misplaces the f levels of Gd, so the transitions from or to them are unreliable.", "The onsets share the error of HSE06's gap. In our tests on 150 semiconductors to which it gave 1 to 4 eV, HSE06 missed the measured gap by 0.3 eV on average, and was up to about 1 eV too narrow in ionic ones.", "The remaining notes are on the crystal's structure and ground state.", "The gap in r²SCAN is typically 20 to 30% too narrow, by our tests.", "r²SCAN can choose the wrong magnetic order, or give one to a crystal that really has none."], "values": {"refractive_index_at_long_wavelengths": 2.27, "electronic_permittivity": 5.13, "refractive_index_at_589_nm": 2.38, "refractive_index_at_589_nm_by_polarisation": {"along a": 2.42, "along b": 2.34, "along c": 2.37}, "birefringence_at_long_wavelengths": 0.063, "birefringence_at_589_nm": 0.08, "abbe_number": 15, "onset_of_direct_absorption_at_1_per_μm_eV": 3.26, "onset_above_band_gap_eV": 0.48, "onset_of_direct_absorption_at_10_per_μm_eV": 3.92, "direct_absorption_at_589_nm_per_μm": 0, "efficiency_of_an_ideal_solar_cell_0.5_μm_thick_by_direct_absorption_percent": 2.5}, "structure": {"cell": {"a": 4.123, "b": 13.523, "c": 10.394}, "sites": [["Li", "4c", 0, 0.4711, 0.25], ["Ba", "4c", 0, 0.7452, 0.25], ["Gd", "4a", 0, 0, 0], ["S", "4c", 0, 0.0669, 0.25], ["S", "8f", 0, 0.3693, 0.0632]], "relaxed_in": "r²SCAN", "starting_structure": "a calculated one from the Open Quantum Materials Database"}, "ground_state": {"method": "r²SCAN", "program": "dft", "energy_above_hull_meV_per_atom": 0, "magnetic_order": "antiferromagnetic"}, "notes_on_the_results": {"notes": ["Every transition is moved up by 0.50 eV, which makes the least direct gap 2.77 eV, as in HSE06. That is also its band gap.", "The transition across r²SCAN's least direct gap is forbidden or nearly so: its Kane energy 2|p|²/m is under 0.01 eV. The first transition at that point whose mean Kane energy is 1 eV or more lies 0.83 eV higher.", "Direct absorption that is under 1 per μm, but can still matter in a thick piece, begins at the least direct gap of 2.77 eV.", "Some polarisation reaches 1 per μm at 3.23 eV, and at 3.49 eV all of them do, a spread of 0.26 eV. By axis, it is first reached at 3.23 eV along a, 3.49 eV along b and 3.33 eV along c.", "Up to 10 eV, the mean ε₂, smoothed by 0.1 eV, has a peak of 8.5 at 7.0 eV.", "Sunlight (AM1.5G) offers 3.3 mA/cm² above the band gap of 2.77 eV, of which a film 500 nm thick on a mirror, with no reflection at its front, absorbs 1.1. With only the radiative loss of a perfect absorber with that gap, a film's efficiency would be 2.5%.", "The remaining notes are on the crystal's structure and ground state.", "The crystal's relaxation began in space group Pnma with 24 atoms in the primitive cell, and ended within 0.03 Å of the higher symmetry of space group Cmcm."]}, "run_times": {"this_property": ["HSE06 single point with band energies (48 atoms, 4 k-points, bands at 6 k-points, spin-polarised): 2.7 min on 32 vCPUs (Intel Xeon).", "PBEsol+U single point (48 atoms, 4 k-points, spin-polarised): 39 s on 4 vCPUs (Intel Xeon).", "HSE06 single point (48 atoms, 4 k-points, spin-polarised): 38 s on 32 vCPUs (Intel Xeon).", "r²SCAN single point with independent-particle optics (48 atoms, 36 k-points, 18-point k-mesh for the optics, 543 bands, k·p interpolation between the k-points, spin-polarised): 13 min on 16 vCPUs (Intel Xeon).", "r²SCAN single point with independent-particle optics (48 atoms, 36 k-points, 1 k-point for the optics, 217 empty bands, spin-polarised): 5.7 min on 16 vCPUs (Intel Xeon).", "Together these used 6.8 vCPU-hours."]}}